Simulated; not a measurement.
{"series": "Kinks in the A step (close-packed, with a square microfacet) on fcc Co(111)", "what_changes": "the kinks' spacing", "about": "These values are gathered from the members' own records, and the series may have further members that aren't given here. A pair of members is compared in the methods that have both. The methods disagree on it if two put it in opposite orders, each by more than any stated margin, and it's otherwise too close to tell if one is within that margin. Signs are counted likewise. A percentage is null where the mean size is within the margin. Agreement between methods doesn't show that they're right.", "quantities": [{"quantity": "the kink's energy, in meV", "methods_and_checks": ["Single points in VASP on PBEsol's structures, each stretched to the method's own bulk lattice, at 0 K and with no reconstruction. The slabs are about 12.5 Å thick, with 0.3 eV of smearing. The method missed our check against ten measured kink energies: r²SCAN+rVV10 was within about 35% on Cu, Ag and Ni, up to 53% high on Pt, and far off on Pb. It was far off on TiN too, in a comparison that isn't like for like. For cobalt, r²SCAN+rVV10 may be unreliable. Unlike PBEsol, RPBE and the LDA, it puts the fcc crystal below the hcp one in our runs, and its energies of steps on fcc Co(100) are 53 to 71% above PBEsol's."], "members": [{"member": "6.1 Å", "r²SCAN+rVV10": 205.0, "PBEsol": 182.0, "RPBE": 148.0, "LDA": 184.0}, {"member": "8.6 Å", "r²SCAN+rVV10": 203.0, "PBEsol": 182.0, "RPBE": 147.0, "LDA": 185.0}], "agreement": {"margin": 15.0, "all methods": {"on_each_member's_sign": {"agree": 2, "disagree": 0}, "on_each_pair's_order": {"agree": 0, "disagree": 0, "too_close_to_tell": 1}}, "PBEsol against r²SCAN+rVV10": {"on_each_member's_sign": {"agree": 2, "disagree": 0}, "on_each_pair's_order": {"agree": 0, "disagree": 0, "too_close_to_tell": 1}, "mean_difference": -22.0, "mean_absolute_difference_as_percent_of_the_mean_size": 10.8, "mean_absolute_difference_in_changes_between_members_as_percent_of_their_mean_size": null}, "RPBE against r²SCAN+rVV10": {"on_each_member's_sign": {"agree": 2, "disagree": 0}, "on_each_pair's_order": {"agree": 0, "disagree": 0, "too_close_to_tell": 1}, "mean_difference": -56.5, "mean_absolute_difference_as_percent_of_the_mean_size": 27.7, "mean_absolute_difference_in_changes_between_members_as_percent_of_their_mean_size": null}, "LDA against r²SCAN+rVV10": {"on_each_member's_sign": {"agree": 2, "disagree": 0}, "on_each_pair's_order": {"agree": 0, "disagree": 0, "too_close_to_tell": 1}, "mean_difference": -19.5, "mean_absolute_difference_as_percent_of_the_mean_size": 9.6, "mean_absolute_difference_in_changes_between_members_as_percent_of_their_mean_size": null}}}]}